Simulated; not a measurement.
{"host": "amorphous Al₆₀Ti₄₀", "what": "The cells of an amorphous conductor, as hosts for diffusing guests.", "lab_check": "Only four hosts' densities were compared with measured ones, and with no pass mark. The main method's was 3% under that of Ta–Si–N (from Pokela et al.'s atomic density, 1991), 7% over that of Ni–P (Ogi et al., 2002), 0.2% under that of CuZr (as quoted in arXiv:2508.11989), and 3% under that of Pd₄Si (as quoted by Rodríguez et al., 2022).", "method": "Plane-wave PAW r²SCAN, with a Gaussian smearing of 0.1 eV. The lattices and values are on a shifted 2×2×2 mesh, and the atoms were last relaxed at the one k-point (¼, ¼, ¼). PBEsol's and RPBE's densities only scale those cells to the same pressure. The states at the Fermi level are a mean over 0.5 eV, of both spins. Neighbours lie within 0.45 Å of the sum of the two covalent radii.", "cells": "3 periodic cells with no surface, chosen from four or five for a low energy and no strong Bragg peak, though so small a cell can be partly ordered or demixed. Learned potentials quenched them from the melt (PET-MAD-S 1.6 at about 60 and 700 K/ps). The learned PET-MAD-S 1.6 annealed each briefly and kept whichever of 630 or more local disturbances, swaps of unlike atoms among them, lowered it, and r²SCAN relaxed it to about zero stress. Such a glass can still settle further, and a deposited film can be more porous, less pure or crystalline.", "atoms_in_a_cell": {"Al": 60, "Ti": 40}, "in_r²SCAN_without_spin": {"density_g_cm3": 3.57, "one_cell's_rough_bulk_modulus_GPa": 110, "states_at_the_Fermi_level_per_eV_and_atom": 0.66}, "density_g_cm3": {"r²SCAN": 3.57, "PBEsol": 3.61, "RPBE": 3.44}, "neighbours_in_r²SCAN": {"Al around Al": {"count": 3.84, "mean_Å": 2.7}, "Ti around Al": {"count": 5.49, "mean_Å": 2.84}, "Al around Ti": {"count": 8.24, "mean_Å": 2.84}, "Ti around Ti": {"count": 4.68, "mean_Å": 3.11}}, "cells_in_r²SCAN_Å": [{"lattice": [[11.798, 0.049, 0.258], [0.047, 12.009, 0.014], [0.26, 0.012, 11.559]], "atoms": "Al 8.07 9.46 8.07; Al 2.37 11.68 2.92; Al 5.07 11.67 6.87; Al 5.54 5.58 4.69; Al 8.68 10.58 10.46; Al 6.17 7.75 1.38; Al 3.97 3.76 6.28; Al 1.08 10.28 8.05; Al 7.74 2.89 5.45; Al 9.42 8.23 6.02; Al 8.96 3.16 11.19; Al 4.93 8.18 4.69; Al 3.17 1.68 7.76; Al 3.58 11.26 8.94; Al 11.20 3.96 7.38; Al 0.66 0.40 0.75; Al 11.09 6.55 7.84; Al 3.91 9.71 1.91; Al 0.20 5.57 5.18; Al 9.87 7.70 10.89; Al 2.54 2.12 2.12; Al 7.84 11.89 7.07; Al 1.92 5.38 10.28; Al 1.38 3.25 5.59; Al 6.54 3.53 10.03; Al 1.34 3.26 8.90; Al 8.65 6.66 8.74; Al 0.58 0.95 6.97; Al 5.44 8.85 8.19; Al 10.59 9.12 8.49; Al 10.73 2.30 9.43; Al 11.36 9.21 4.13; Al 2.09 9.94 10.52; Al 10.56 11.76 8.85; Al 10.51 1.94 2.29; Al 2.67 6.63 5.11; Al 6.86 1.06 11.63; Al 8.52 6.69 1.73; Al 4.88 1.53 9.84; Al 6.16 10.48 0.53; Al 6.38 10.00 3.16; Al 4.30 10.77 4.60; Al 10.98 8.24 1.61; Al 3.26 7.35 9.23; Al 7.96 11.90 2.15; Al 8.01 4.90 3.73; Al 1.15 9.84 1.60; Al 2.80 2.46 11.04; Al 4.36 6.33 7.08; Al 4.62 9.08 10.80; Al 5.48 2.87 3.88; Al 6.41 4.60 7.09; Al 9.75 4.42 1.71; Al 8.80 10.11 4.08; Al 3.82 6.84 2.56; Al 9.32 0.87 4.36; Al 8.16 1.29 9.25; Al 11.82 5.86 0.87; Al 1.39 10.90 5.39; Al 6.05 6.26 9.10; Ti 10.22 6.53 3.74; Ti 0.51 4.00 2.76; Ti 0.60 8.25 6.11; Ti 3.25 8.93 6.68; Ti 6.24 11.17 9.41; Ti 7.47 7.58 4.00; Ti 4.87 6.10 11.41; Ti 10.05 0.60 11.55; Ti 1.21 0.59 9.68; Ti 10.26 3.52 4.59; Ti 2.38 8.92 3.90; Ti 10.82 5.07 10.04; Ti 12.00 3.13 11.71; Ti 0.25 1.23 4.16; Ti 1.81 5.52 7.52; Ti 5.93 5.08 2.08; Ti 10.60 11.17 2.42; Ti 10.36 10.94 6.21; Ti 7.58 2.53 2.23; Ti 7.17 8.37 10.38; Ti 2.19 7.69 0.42; Ti 6.78 9.75 5.84; Ti 8.54 9.33 1.37; Ti 5.03 0.48 2.42; Ti 9.10 5.46 6.15; Ti 3.88 11.80 11.65; Ti 2.62 4.75 1.16; Ti 1.07 6.84 2.89; Ti 6.08 2.06 7.48; Ti 3.31 1.37 4.89; Ti 7.74 5.65 11.15; Ti 4.11 4.22 9.03; Ti 6.55 0.47 4.70; Ti 9.71 1.73 6.85; Ti 0.59 7.69 9.60; Ti 6.89 7.19 6.62; Ti 3.22 4.23 3.68; Ti 4.83 3.02 0.84; Ti 8.67 3.91 8.45; Ti 11.32 10.18 11.19"}, {"lattice": [[11.623, -0.124, -0.001], [-0.125, 11.948, 0.029], [-0.003, 0.028, 11.902]], "atoms": "Al 0.73 7.78 11.79; Al 4.89 6.33 0.06; Al 6.72 11.61 1.93; Al 3.02 0.16 5.48; Al 3.09 5.52 3.87; Al 4.85 8.97 1.44; Al 6.38 11.16 8.86; Al 2.77 5.56 10.72; Al 6.75 4.83 8.52; Al 4.56 9.16 8.68; Al 8.01 10.91 11.46; Al 1.14 5.19 5.56; Al 10.91 5.26 7.43; Al 2.86 9.21 6.34; Al 0.07 5.47 10.13; Al 4.27 10.86 10.83; Al 9.54 11.24 1.74; Al 7.66 4.54 1.05; Al 10.09 0.66 5.00; Al 6.60 2.20 8.68; Al 9.15 5.77 9.20; Al 5.03 3.74 3.65; Al 7.13 6.14 10.80; Al 0.49 11.76 1.63; Al 1.42 9.81 10.14; Al 3.64 10.53 3.60; Al 1.04 1.32 4.14; Al 2.02 1.90 7.98; Al 10.82 8.75 1.79; Al 1.17 2.40 1.14; Al 6.08 9.59 3.70; Al 8.45 1.66 0.67; Al 10.24 4.56 2.44; Al 3.72 2.16 0.14; Al 10.47 3.53 11.89; Al 8.83 6.70 2.65; Al 5.41 7.84 6.62; Al 0.67 0.09 6.46; Al 4.77 1.24 6.95; Al 10.05 0.89 7.47; Al 7.93 5.55 6.37; Al 1.61 8.91 3.88; Al 4.07 11.90 1.42; Al 7.88 1.58 3.68; Al 10.90 2.74 9.19; Al 4.02 1.59 9.57; Al 9.52 7.55 6.90; Al 2.05 7.50 8.78; Al 8.71 8.36 10.86; Al 3.30 2.07 2.87; Al 3.23 6.34 6.61; Al 5.50 5.63 5.27; Al 7.51 9.80 6.60; Al 10.10 8.36 4.36; Al 0.83 5.16 0.82; Al 9.13 10.16 9.00; Al 2.88 7.16 1.70; Al 4.38 3.96 7.77; Al 0.68 9.72 7.67; Al 9.61 3.17 4.83; Ti 6.21 0.98 11.19; Ti 0.05 11.87 9.17; Ti 7.60 4.53 3.83; Ti 4.05 7.92 4.26; Ti 10.23 5.71 4.88; Ti 5.93 2.37 1.65; Ti 8.74 0.87 9.68; Ti 6.44 3.08 5.93; Ti 11.41 10.65 4.01; Ti 5.39 0.83 4.24; Ti 1.66 3.09 10.55; Ti 2.10 9.72 1.31; Ti 3.35 4.41 1.38; Ti 0.47 6.70 3.04; Ti 0.56 7.67 6.08; Ti 9.96 6.26 0.10; Ti 2.94 11.33 8.31; Ti 7.86 9.01 1.61; Ti 1.81 4.61 8.21; Ti 7.51 0.61 6.44; Ti 3.37 8.39 11.05; Ti 0.14 2.93 6.35; Ti 4.76 6.56 9.23; Ti 2.95 3.11 5.49; Ti 10.52 1.73 2.60; Ti 10.75 10.13 11.37; Ti 10.90 7.90 9.27; Ti 1.99 0.22 11.19; Ti 7.26 7.89 8.49; Ti 5.08 10.56 6.10; Ti 7.46 7.63 4.81; Ti 6.09 8.76 10.94; Ti 5.80 6.42 2.59; Ti 0.99 3.82 3.39; Ti 8.37 10.72 4.18; Ti 10.04 10.22 6.40; Ti 8.16 3.46 10.48; Ti 5.14 3.93 10.63; Ti 10.88 0.96 11.53; Ti 8.82 3.26 7.46"}, {"lattice": [[11.991, -0.244, -0.101], [-0.243, 12.076, 0.072], [-0.091, 0.073, 11.378]], "atoms": "Al 3.78 9.82 3.00; Al 9.35 6.02 3.94; Al 10.55 2.42 10.69; Al 10.32 6.03 6.45; Al 9.73 7.65 10.74; Al 4.63 3.44 9.46; Al 4.50 6.80 10.32; Al 10.76 10.79 9.17; Al 6.19 11.11 8.36; Al 6.52 8.39 7.92; Al 6.93 11.84 10.74; Al 0.38 2.96 3.31; Al 1.55 7.97 3.26; Al 4.53 5.45 1.86; Al 3.91 10.30 7.83; Al 7.14 7.34 10.50; Al 5.94 5.73 8.35; Al 2.17 3.01 8.01; Al 10.88 4.57 1.96; Al 11.30 0.57 4.18; Al 9.11 0.93 8.94; Al 6.82 7.85 3.67; Al 5.82 3.01 2.16; Al 0.76 11.51 10.76; Al 0.74 5.12 7.24; Al 9.76 10.19 4.99; Al 2.01 6.48 9.41; Al 0.83 3.15 0.85; Al 7.53 0.69 1.86; Al 8.42 2.20 6.69; Al 8.25 6.50 1.50; Al 2.13 6.44 5.40; Al 1.34 9.68 1.17; Al 0.58 5.93 0.17; Al 8.32 3.81 2.03; Al 2.79 9.13 10.01; Al 4.14 4.66 4.33; Al 5.72 3.18 6.92; Al 11.23 6.17 9.00; Al 7.69 3.91 8.90; Al 9.49 11.29 2.52; Al 2.51 9.08 5.50; Al 11.62 2.54 6.32; Al 9.34 8.57 3.04; Al 3.66 11.57 10.16; Al 7.86 9.55 0.83; Al 6.40 1.57 8.90; Al 2.09 0.71 3.71; Al 0.21 10.62 5.88; Al 0.56 4.03 9.77; Al 5.70 6.65 5.88; Al 5.37 10.81 1.23; Al 3.37 11.57 5.59; Al 11.84 5.24 4.34; Al 0.88 8.15 7.49; Al 6.93 2.70 4.53; Al 1.49 0.97 6.37; Al -0.21 10.15 3.22; Al 3.11 0.07 1.31; Al 7.85 10.49 6.54; Ti 5.18 0.42 3.30; Ti 6.12 0.43 6.02; Ti 10.13 1.90 1.94; Ti 0.30 0.46 1.60; Ti 7.90 2.37 11.07; Ti 5.63 7.89 1.28; Ti 3.74 7.72 7.54; Ti 10.33 8.83 7.43; Ti 8.63 6.43 8.46; Ti 7.01 10.42 3.58; Ti 11.42 7.94 4.91; Ti 6.69 5.28 3.59; Ti 5.29 9.48 5.57; Ti 5.43 9.45 10.30; Ti 0.21 8.72 10.18; Ti 10.21 3.78 8.20; Ti 11.29 7.26 1.76; Ti 3.12 2.75 2.24; Ti 10.71 9.80 0.59; Ti 9.39 4.91 10.90; Ti 7.85 4.89 6.27; Ti 10.50 0.12 6.77; Ti 6.55 4.73 0.04; Ti 5.17 1.45 0.12; Ti 9.77 -0.02 11.29; Ti 9.77 3.23 4.44; Ti 2.44 1.81 10.47; Ti 8.35 7.82 5.86; Ti 4.03 2.07 5.11; Ti 3.95 1.08 7.87; Ti 1.35 10.94 8.25; Ti 8.59 0.53 4.50; Ti 2.79 7.43 0.89; Ti 8.36 9.76 9.46; Ti 4.15 7.32 3.81; Ti 0.12 1.43 8.89; Ti 1.92 3.66 5.28; Ti 3.65 5.00 7.11; Ti 2.89 4.59 11.31; Ti 1.88 5.33 2.57"}], "run_times": ["r²SCAN relaxations of a host's cell, and its pressures in PBEsol and RPBE, in the DFT code, 3 runs (100 atoms): 31 to 42 s each on one H200.", "r²SCAN relaxations of a host's cell, and its pressures in PBEsol and RPBE, in the DFT code (100 atoms): 29 s on one H100.", "a search for open vacancies on the learned potential PET-MAD-S 1.6, 3 runs (100 atoms): 1,606 to 2,450 s each on 8 vCPUs (AMD EPYC).", "a search for paths on the learned potential PET-MAD-S 1.6, 3 runs (99 atoms): 2,427 to 3,199 s each on 4 vCPUs (AMD EPYC).", "r²SCAN relaxations and elastic bands in the DFT code, for a hop into a vacancy, 11 runs (99 atoms): 19 to 58 s each on one H200.", "r²SCAN relaxations and elastic bands in the DFT code, for a hop into a vacancy (99 atoms): 57 s on one H100.", "searches for lower electronic states, and single points in r²SCAN, PBEsol and RPBE, in the DFT code (100 atoms): 134 s on one H100.", "searches for lower electronic states, and single points in r²SCAN, PBEsol and RPBE, in the DFT code, 2 runs (100 atoms): 98 s each on one H200.", "r²SCAN relaxations at two volumes in the DFT code (100 atoms): 46 s on 16 vCPUs (AMD EPYC)."]}